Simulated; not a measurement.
{"formula": "VCoAl", "space_group": "Cmcm", "property": "Bader charges", "method": {"name": "r²SCAN, with Bader's analysis of the density", "program": "our DFT code", "known_error": "In our tests on over 100 crystals, our DFT code's and VASP's mean charges of an element differed by 0.01 e in the median, and by about 0.3 e at most, in perchlorates, where our DFT code's match a calculation with all the electrons."}, "notes": ["A Bader charge is not an oxidation state: in a salt it's usually smaller, and in an alloy it also counts how the atoms share the space.", "Our own script averages the atoms' charges, and gives any maximum of the density on a bond between two like atoms of a non-metal or metalloid to those atoms.", "Electrons between the atoms, as in an electride, count as an atom's unless the density has a maximum there.", "The remaining notes are on the crystal's structure and ground state.", "r²SCAN puts the magnetic metals Cr, Fe and Co too low in energy beside many of their compounds, so one that has been made can seem unstable, most of all where that element is among its competing phases.", "r²SCAN can give a metal moments that are too large, or that the real one lacks, and can choose the wrong order."], "values": {"mean_charges_e": {"V": 0.39, "Co": -1.98, "Al": 1.58}, "mean_basin_volumes_Å3": {"V": 11.4, "Co": 18.0, "Al": 6.8}}, "structure": {"cell": {"a": 2.911, "b": 12.526, "c": 3.974}, "sites": [["V", "4c", 0, 0.2428, 0.25], ["Co", "4c", 0, 0.583, 0.25], ["Al", "4c", 0, 0.9207, 0.25]], "relaxed_in": "r²SCAN", "starting_structure": "a calculated one from the Alexandria database"}, "ground_state": {"method": "r²SCAN", "program": "our DFT code", "energy_above_hull_meV_per_atom": 48, "magnetic_order": "antiferromagnetic"}, "run_times": {"this_property": ["Our DFT code, r²SCAN single point with Bader charges (6 atoms, 1,280 k-points, spin-polarised): 2.8 min on 4 vCPUs (AMD EPYC)."]}}